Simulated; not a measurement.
{"formula": "CuBr", "space_group": "F-43m", "property": "lattice thermal conductivity", "of": {"temperature_K": 600}, "method": {"name": "the phonons' Boltzmann equation with three-phonon, four-phonon and isotope scattering, and wave-like tunnelling between branches, on forces from r²SCAN", "program": "The DFT code, phono3py 4.13 and FourPhonon 1.3, with our own scripts for the force constants", "known_error": "In our tests near 300 K, some in PBEsol, crystals that were too anharmonic for this method or had imaginary modes came out at 0.3 to 4 times the measured value."}, "notes": ["Wavevectors q are in the reciprocal axes of the conventional cell.", "The remaining notes are on the crystal's structure and ground state.", "Another structure of this formula, one from Alexandria in space group I4/m, lies 42 meV per atom below the crystal.", "A real form can lie above another if it is made at high pressure or temperature. DFT can also misrank two forms, as r²SCAN puts rutile above anatase, and hcp Co above bcc.", "r²SCAN binds monovalent Cu in halides too weakly against divalent Cu and the metal, by 0.3 to 0.5 eV for each Cu atom in our tests against measurement. So it makes the real CuCl, CuBr and CuI unstable, and halides with less Cu too stable.", "r²SCAN puts Cu's and Ag's filled d levels too high, so such a compound's gap is typically 1 to 2 eV too narrow, and can close."], "caution": "Some of these results are doubtful; see the notes after them.", "structure": {"cell": {"a": 5.655}, "sites": [["Cu", "4a", 0, 0, 0], ["Br", "4c", 0.25, 0.25, 0.25]], "relaxed_in": "r²SCAN", "starting_structure": "a measured one from the Crystallography Open Database"}, "values": {"conductivity_W_per_m_K": null}, "measured": ["The measured thermal conductivity of the lattice is 1.25 W/(m K), at room temperature (quoted by Knoop, thesis, 2022).", "Defects scatter too, so a real sample's value tends to lie below a perfect crystal's."], "ground_state": {"method": "r²SCAN", "program": "dft", "energy_above_hull_meV_per_atom": 48, "magnetic_order": "none"}, "notes_on_the_results": {"notes": ["The conductivity isn't settled, since in displacements as large as thermal motion's at 600 K the cubic forces are 53.4% of the harmonic ones, and we trust force constants of the lattice at rest only up to 30%. The fitted force constants give no imaginary phonon.", "Its phonons' widths are on average 53.4% of their frequencies, counting none as over 100%, where we trust this perturbation theory only up to 8%. Without four-phonon scattering, whose calculated rates are unsure once they are so high, the mean width would be 28.8%. The solution itself came to 0.58 W/(m K), as a mean over directions. That and the figures below may be far off, and count as no values. In our tests, crystals that were too anharmonic mostly came out at 0.4 to 0.9 times their measured conductivities, but CuI at 4 times. The force constants were fitted to the forces in 76 randomly displaced supercells, with Born charges found by perturbation theory with r²SCAN.", "The heat capacity is 1.82 MJ/(m³ K). In displacements as large as classical thermal motion's, the cubic forces are 53% of the harmonic ones. The strongest bonds set that figure, which says little of a loosely held atom. Over all the modes, most of which carry little heat, the phonons' widths are on average 53.4% of their frequencies, and would be 28.8% without four-phonon scattering. Four-phonon collisions make 70% of the scattering of those that carry the heat.", "Half of the heat is carried by phonons below 22 cm⁻¹, and nine tenths below 63, in a spectrum that reaches 173 and whose widest gap runs from 122 to 133. Half is carried by free paths of over 11 nm, in modes that hold 0.50% of the heat capacity. Half is carried by phonons that are faster than 1.6 km/s, and half by those that live longer than 5.3 ps. These medians follow whichever modes still carry the heat, so more scattering can raise them.", "By frequency, in steps of 10 cm⁻¹ from zero, the shares of the heat are 13, 32, 20, 13, 7, 4, 3, 2 and 2%, with 4% above 90. By branch, counted from the lowest at each wavevector, they are 30, 31, 39, 0, 0 and 0%.", "These are the 8 modes with the largest shares of the heat on this mesh of 9,261 wavevectors, each with its number of equivalent wavevectors, its frequency, speed and lifetime, and their joint share: branch 3 at q = (1/21, 1/21, 1/21), ×8, 19 cm⁻¹, 3.8 km/s, 12 ps, 7.3%; branch 3 at q = (1/7, 1/21, 1/21), ×24, 32 cm⁻¹, 3.4 km/s, 3.8 ps, 3.9%; branch 3 at q = (2/21, 0, 0), ×6, 19 cm⁻¹, 3.3 km/s, 12 ps, 3.7%; branch 2 at q = (1/7, 1/21, 1/21), ×24, 14 cm⁻¹, 1.6 km/s, 16 ps, 3.5%; branch 1 at q = (1/21, 1/21, 1/21), ×8, 6 cm⁻¹, 1.3 km/s, 49 ps, 3.2%; branch 2 at q = (1/21, 1/21, 1/21), ×8, 6 cm⁻¹, 1.3 km/s, 49 ps, 3.2%; branch 3 at q = (2/21, 2/21, 0), ×12, 28 cm⁻¹, 3.4 km/s, 5.4 ps, 3.0%; branch 1 at q = (1/7, 1/21, 1/21), ×24, 14 cm⁻¹, 1.5 km/s, 15 ps, 2.9%. The modes nearest Γ also stand for the longer waves that the mesh misses, so their shares, and those of the lowest frequencies, depend on the mesh. The four-phonon rates are sampled at random, so the lifetime and share of a mode that is scattered mostly that way can be far off.", "It would be the same with one isotope of each element, and the same by relaxation times. Tunnelling between modes gives 40% of it, or 0.23 W/(m K), which is left out of the shares of the heat above. Our own correction for the longest sound waves, which phono3py's mesh samples poorly, gives 7% of the conductivity. In grains of 100 nm, whose walls scatter every phonon, it is 0.52 W/(m K), or 90% as much. That includes 0.23 W/(m K) of tunnelling, which was calculated again with the walls' scattering added to the modes' widths. Of the heat in those grains, tunnelling aside, half is carried below 26 cm⁻¹ and nine tenths below 68, and the lowest three branches carry 99%. Tunnelling isn't calculated again for the mean value with one isotope of each element, but is held at 0.23 W/(m K). No value is given without four-phonon scattering, since it came out over three times as high or unphysical, as can happen where a mode has almost no three-phonon decay on the mesh.", "By the fitted force constants, the lowest optical mode at Γ is 133 cm⁻¹, with 56% of its kinetic energy on Cu and 44% on Br; and the lowest mode of the waves that double the cell, at L, is 32 cm⁻¹, moving the atoms mostly across the wavevector, with 58% of its kinetic energy on Cu and 42% on Br. Under 40 cm⁻¹ the fit can be off by tens of cm⁻¹, and can hide a weak instability. A mode can be low because its atoms are heavy, so these shares needn't show which atom is held most loosely.", "At 600 K its phonons are strongly damped. Heat then also shifts their frequencies, which is left out, and can change the value by a third or more.", "A separate calculation of its harmonic spectrum, by frozen waves, found no imaginary mode at its own wavevectors."]}, "run_times": {"this_property": ["Drawing of randomly displaced supercells: 1 s on 4 vCPUs (AMD EPYC).", "r²SCAN single point, 78 runs: from 6 s (16 atoms, 12 k-points) to 85 s (30 atoms, 36 k-points) on 4 vCPUs, summing to 27 min.", "r²SCAN single point, 2 runs (28 atoms, 18 k-points): 10 to 15 s each on 16 vCPUs.", "r²SCAN DFPT permittivity and Born charges with their ground state (2 atoms, 8×8×8 k-mesh, 11×11×11 k-mesh for the density and further k-points of its own for the field's response): 14 s on 4 vCPUs (Intel Xeon 6975P-C).", "phono3py and FourPhonon, phonon Boltzmann transport with three-phonon scattering and randomly sampled four-phonon processes, after a fit of force constants to given forces (2 atoms, 9,261 three-phonon q-points): 95 s on 16 vCPUs (AMD EPYC).", "Together these used 2.3 vCPU-hours."]}}